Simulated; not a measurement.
{"formula": "SrBi2O6", "space_group": "P-31m", "property": "relaxed structure and ground state", "method": {"name": "r²SCAN", "program": "ABINIT 10.8.3", "in_general": "The crystal is relaxed with density functional theory in ABINIT, a plane-wave PAW code, using r²SCAN, a meta-GGA functional, with spin. DFT starts from a learned potential's guess (PET-MAD or PET-OMat) where that lies near the starting structure, and from the starting structure too where the guess goes far. A few collinear magnetic orders are tried wherever a moment survives, and the relaxation keeps the starting symmetry unless such an order lowers it. All this is at 0 K, for perfectly ordered crystals, without zero-point energy, spin–orbit coupling, a Hubbard U or long-range dispersion forces. ABINIT's PAW files are the JTH set, which was made with PBE.", "caveats": ["With this program's PAW files, the formation energies of some oxides, nitrides and fluorides lay 0.04 to 0.07 eV per atom from another program's in tests."]}, "values": {"volume_Å3_per_atom": 16.04, "density_g_per_cm3": 6.92, "formation_energy_eV_per_atom": -1.477, "band_gap_eV": 1.75, "least_direct_gap_eV": 1.99, "magnetic_order": "none"}, "structure": {"cell": {"a": 5.575, "c": 5.363}, "sites": [["Sr", "1a", 0, 0, 0], ["Bi", "2d", "1/3", "2/3", 0.5], ["O", "6k", 0.37, 0, 0.2832]], "relaxed_in": "r²SCAN", "starting_structure": "a measured one from the Crystallography Open Database", "before_relaxation": {"space_group": "P-31m", "cell": {"a": 5.541, "c": 5.34}, "sites": [["Sr", "1a", 0, 0, 0], ["Bi", "2d", "1/3", "2/3", 0.5], ["O", "6k", 0.3722, 0, 0.2764]]}}, "measured": ["Measured at an unlisted temperature: a = 5.541 Å and c = 5.340 Å (Kumada et al., Journal of Asian Ceramic Societies 2, 150, 2014; COD 1544910). The relaxed volume is 1.7% larger. In the measured cell, the relaxed fractional coordinates put every atom within 0.04 Å of its measured place."], "notes_on_the_results": {"notes": ["Relaxed SrBi₂O₆: space group P-31m, 9 atoms in the primitive cell, 16.04 Å³ per atom, 6.92 g/cm³", "Neighbours: Sr has 6 O at 2.56 Å [SrO₆ octahedron]. Bi has 6 O at 2.11 Å [BiO₆ octahedron, angles 81 to 95°]. O has 2 Bi at 2.11 Å (99° apart) and 1 Sr at 2.56 Å. The shortest Bi–Bi distance is 3.22 Å.", "Formation energy: −1.477 eV per atom, from fcc Sr (space group Fm-3m, ferromagnetic in r²SCAN, unlike the real metal; the moments lower it by about 8 meV per atom), rhombohedral Bi (space group R-3m) and O₂ molecules.", "Magnetism: no moments survive from a start with parallel spins.", "Band gap (r²SCAN): 1.75 eV, indirect, from a point near k = (0.33, 0.33, 0.24) to Γ. The least direct gap is 1.99 eV, at Γ. Here k is in the reciprocal axes of the conventional cell."]}, "run_times": {"this_calculation": ["ABINIT, r²SCAN single point, 2 runs (9 atoms): 94 s (150 k-points) and 2.0 min (4×4×4 k-mesh, spin-polarised, light settings) on 16 vCPUs.", "The learned potential PET-OMat, finite-difference Hessian to precondition DFT's relaxation (9 atoms): 11 s on 4 vCPUs (AMD EPYC).", "ABINIT, r²SCAN relaxation (9 atoms, 4×4×4 k-mesh, 2 steps): 1.9 min on 16 vCPUs (AMD EPYC).", "ABINIT, r²SCAN single point with band energies (9 atoms, 80 k-points, bands at 102 k-points): 2.7 min on 16 vCPUs (AMD EPYC).", "Together these used 2.2 vCPU-hours."]}}